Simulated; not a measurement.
{"material": "La(111) on SrO(110) (rock salt structure)", "family": "metal films on ceramics with which they would react", "design": {"metal": "La(111)", "substrate": "SrO(110)"}, "interface": "La(111) on SrO(110) (rock salt structure)", "metal_structure": "fcc", "model": "A clean film on a clean face, at 0 K. It is strained to a common cell with at least six of its atoms to a layer, and never to a smaller one or a multiple of that, even where the two lattices match, so it usually meets the face at many different sites. The work of adhesion is the work to part them, or twice the metal's surface energy if that is less. The contact angle follows from it by the Young–Dupré equation.", "method": "r²SCAN+rVV10 with PAW at 450 eV, in the DFT code. The learned potential PET-MAD searched for the face's reconstruction and the film's placing, and DFT relaxed the lowest that it found, with the ceramic's lower half held and the film's outer layers rigid. There is no dipole correction. Each material's crystal and surface energy, and an insulator's band edges, were calculated once beforehand, and aren't among this design's timed runs.", "check_against_measurements": {"summary": "This method failed its check. On 45 pairs that would react, changes in the work of adhesion were 1.3 J/m² from those of liquid drops, mostly read at second hand, where 0.45 was allowed and predicting none gives 0.94. Under half of the large changes had the right sign. The drops' works were divided by 0.78, for temperature. A real drop lies on the products of its reaction, while this film lies on the unreacted crystal. The angle was not scored, and the height and any barrier are unchecked.", "properties": {}}, "warnings": ["A barrier below about 1 eV may be no barrier at all, since r²SCAN's Fermi level stops near its own conduction edge, which lies up to 0.8 eV below HSE06's."], "caution": "Some of these results are doubtful; see the notes after them.", "work_of_adhesion_J_per_m2": 1.54, "work_to_part_J_per_m2": 1.54, "work_to_part_before_sides_relax_J_per_m2": 2.31, "work_to_part_by_PET_MAD_J_per_m2": 1.49, "given_back_as_sides_relax_J_per_m2": {"film": 0.5, "ceramic": 0.27}, "contact_angle_degrees": 36, "metal_surface_energy_J_per_m2": 0.85, "ceramic_surface_energy_mean_of_both_faces_J_per_m2": 1.51, "first_layer_above_highest_ceramic_atom_angstrom": 2.59, "first_layer_to_nearest_ceramic_atom": {"La–O": {"least_angstrom": 2.32, "mean_angstrom": 3.35, "film_atoms": 11, "film_atoms_near_the_least": 6, "near_means_within_angstrom": 0.35}, "La–Sr": {"least_angstrom": 3.43, "mean_angstrom": 3.7, "film_atoms": 11, "film_atoms_near_the_least": 6, "near_means_within_angstrom": 0.35}}, "in_the_top_angstrom_of_a_cell_of_the_bare_face": "1 Sr and 1 O", "area_angstrom2": 130.8, "film_principal_strains": [0.0345, -0.0299], "angle_as_laid_between_film_shortest_in_plane_bond_and_face_shortest_repeat_degrees": 23.0, "k_mesh": [4, 2, 1], "electron_barrier_with_HSE06_edges_eV": 0.65, "ceramic_HSE06_gap_on_its_mesh_eV": 4.79, "barrier_range_over_the_middle_atoms_eV": 0.64, "barrier_definition": "The bulk's HSE06 conduction edge, lined up on the electrostatic potential at the slab's middle atoms, less the slab's r²SCAN+rVV10 Fermi level. The range is the span of those atoms' line-ups. That span is between single sites of a thin, relaxed slab, and isn't the mean's error. In 173 test designs the innermost atoms alone moved the mean by at most about 0.25 eV.", "bulk_HSE06_and_r2SCAN_edges_seconds_on_16_CPUs": 6, "structure_relaxed_by_PET_MAD": {"cell_angstrom": [[3.635, 5.14, 0.0], [-18.174, 10.281, 0.0], [0.0, 0.0, 29.999]], "elements": ["O", "O", "O", "O", "O", "O", "O", "Sr", "Sr", "Sr", "Sr", "Sr", "Sr", "Sr", "O", "O", "O", "O", "O", "O", "O", "Sr", "Sr", "Sr", "Sr", "Sr", "Sr", "Sr", "O", "O", "O", "O", "O", "O", "O", "Sr", "Sr", "Sr", "Sr", "Sr", "Sr", "Sr", "O", "O", "O", "O", "O", "O", "O", "Sr", "Sr", "Sr", "Sr", "Sr", "Sr", "Sr", "O", "O", "O", "O", "O", "O", "O", "Sr", "Sr", "Sr", "Sr", "Sr", "Sr", "Sr", "La", "La", "La", "La", "La", "La", "La", "La", "La", "La", "La", "La", "La", "La", "La", "La", "La", "La", "La", "La", "La", "La", "La", "La", "La", "La", "La", "La", "La", "La", "La", "La", "La", "La", "La", "La", "La", "La", "La", "La", "La", "La", "La", "La"], "positions_angstrom": [[-14.539, 12.85, 5.587], [-10.905, 12.85, 5.587], [-7.27, 7.71, 5.587], [-10.905, 7.71, 5.587], [-3.635, 7.71, 5.587], [-0.0, 2.57, 5.587], [-3.635, 2.57, 5.587], [-14.54, 10.28, 5.5], [-10.905, 10.28, 5.5], [-7.271, 5.14, 5.5], [-7.271, 10.28, 5.5], [-3.636, 5.14, 5.5], [3.634, 5.14, 5.5], [-0.001, 5.14, 5.5], [-12.723, 10.28, 7.137], [-9.088, 10.28, 7.137], [-5.453, 5.14, 7.137], [-5.453, 10.28, 7.137], [-1.818, 5.14, 7.137], [-16.357, 10.28, 7.137], [1.816, 5.14, 7.137], [-12.722, 12.85, 7.178], [-12.722, 7.71, 7.178], [-5.453, 7.71, 7.178], [-9.088, 7.71, 7.178], [-1.818, 7.71, 7.178], [1.817, 2.57, 7.178], [-1.818, 2.57, 7.178], [-14.539, 12.851, 9.046], [-10.904, 12.851, 9.046], [-7.27, 7.71, 9.046], [-10.904, 7.71, 9.046], [-3.635, 7.71, 9.046], [0.0, 2.57, 9.046], [-3.635, 2.57, 9.046], [-14.539, 10.281, 9.046], [-10.904, 10.281, 9.046], [-7.27, 5.14, 9.046], [-7.27, 10.281, 9.046], [-3.635, 5.14, 9.046], [0.0, 0.0, 9.046], [-0.0, 5.14, 9.046], [-12.746, 10.255, 10.889], [-9.12, 10.314, 10.902], [-5.457, 5.154, 10.884], [-9.084, 5.136, 10.902], [-1.805, 5.114, 10.899], [-16.389, 10.287, 10.892], [1.805, 5.13, 10.898], [-12.776, 12.847, 10.782], [-12.701, 7.714, 10.835], [-5.43, 7.721, 10.849], [-9.067, 7.713, 10.873], [-1.779, 7.708, 10.78], [1.794, 2.547, 10.853], [-1.811, 2.583, 10.861], [-14.651, 12.786, 12.891], [-11.364, 12.854, 12.741], [-7.155, 7.739, 12.652], [-10.867, 7.71, 12.61], [-3.279, 7.703, 12.678], [-0.008, 2.56, 12.859], [-3.594, 2.576, 12.871], [-14.532, 10.189, 12.621], [-10.95, 10.346, 12.639], [-7.296, 5.137, 12.661], [-7.32, 10.28, 12.587], [-3.695, 5.191, 12.604], [-0.081, -0.034, 12.663], [0.052, 5.142, 12.691], [-12.52, 20.546, 16.328], [-12.772, 17.614, 14.698], [-16.455, 22.992, 14.543], [-16.402, 18.302, 14.76], [-22.683, 20.281, 16.291], [-19.13, 20.861, 16.345], [-24.964, 23.068, 14.9], [-21.382, 23.323, 14.995], [-27.701, 25.09, 16.275], [-23.924, 26.312, 16.154], [-27.276, 28.38, 14.622], [-14.753, 17.464, 18.28], [-11.451, 18.447, 18.364], [-17.861, 19.086, 18.498], [-15.031, 20.957, 17.939], [-20.981, 21.995, 18.596], [-17.611, 23.358, 18.433], [-24.016, 24.038, 18.219], [-20.984, 25.707, 18.607], [-26.755, 26.918, 18.476], [-27.134, 22.987, 18.886], [-30.35, 25.382, 18.15], [-12.576, 20.477, 21.479], [-12.906, 16.738, 21.479], [-15.55, 22.813, 21.479], [-15.88, 19.075, 21.479], [-18.524, 25.15, 21.479], [-18.854, 21.412, 21.479], [-21.498, 27.486, 21.479], [-21.828, 23.748, 21.479], [-24.471, 29.823, 21.479], [-24.802, 26.084, 21.479], [-27.776, 28.421, 21.479], [-11.364, 22.19, 24.499], [-11.695, 18.452, 24.499], [-14.338, 24.527, 24.499], [-14.669, 20.788, 24.499], [-20.947, 21.723, 24.499], [-17.642, 23.125, 24.499], [-23.921, 24.06, 24.499], [-20.616, 25.461, 24.499], [-26.895, 26.396, 24.499], [-23.59, 27.798, 24.499], [-26.564, 30.134, 24.499]]}, "structure_relaxed_by_DFT": {"cell_angstrom": [[3.635, 5.14, 0.0], [-18.174, 10.281, 0.0], [0.0, 0.0, 29.999]], "elements": ["O", "O", "O", "O", "O", "O", "O", "Sr", "Sr", "Sr", "Sr", "Sr", "Sr", "Sr", "O", "O", "O", "O", "O", "O", "O", "Sr", "Sr", "Sr", "Sr", "Sr", "Sr", "Sr", "O", "O", "O", "O", "O", "O", "O", "Sr", "Sr", "Sr", "Sr", "Sr", "Sr", "Sr", "O", "O", "O", "O", "O", "O", "O", "Sr", "Sr", "Sr", "Sr", "Sr", "Sr", "Sr", "O", "O", "O", "O", "O", "O", "O", "Sr", "Sr", "Sr", "Sr", "Sr", "Sr", "Sr", "La", "La", "La", "La", "La", "La", "La", "La", "La", "La", "La", "La", "La", "La", "La", "La", "La", "La", "La", "La", "La", "La", "La", "La", "La", "La", "La", "La", "La", "La", "La", "La", "La", "La", "La", "La", "La", "La", "La", "La", "La", "La", "La", "La"], "positions_angstrom": [[-14.539, 12.85, 5.587], [-10.905, 12.85, 5.587], [-7.27, 7.71, 5.587], [-10.905, 7.71, 5.587], [-3.635, 7.71, 5.587], [-0.0, 2.57, 5.587], [-3.635, 2.57, 5.587], [-14.54, 10.28, 5.5], [-10.905, 10.28, 5.5], [-7.271, 5.14, 5.5], [-7.271, 10.28, 5.5], [-3.636, 5.14, 5.5], [3.634, 5.14, 5.5], [-0.001, 5.14, 5.5], [-12.723, 10.28, 7.137], [-9.088, 10.28, 7.137], [-5.453, 5.14, 7.137], [-5.453, 10.28, 7.137], [-1.818, 5.14, 7.137], [-16.357, 10.28, 7.137], [1.816, 5.14, 7.137], [-12.722, 12.85, 7.178], [-12.722, 7.71, 7.178], [-5.453, 7.71, 7.178], [-9.088, 7.71, 7.178], [-1.818, 7.71, 7.178], [1.817, 2.57, 7.178], [-1.818, 2.57, 7.178], [-14.539, 12.851, 9.046], [-10.904, 12.851, 9.046], [-7.27, 7.71, 9.046], [-10.904, 7.71, 9.046], [-3.635, 7.71, 9.046], [0.0, 2.57, 9.046], [-3.635, 2.57, 9.046], [-14.539, 10.281, 9.046], [-10.904, 10.281, 9.046], [-7.27, 5.14, 9.046], [-7.27, 10.281, 9.046], [-3.635, 5.14, 9.046], [0.0, 0.0, 9.046], [0.0, 5.14, 9.046], [-12.736, 10.277, 10.842], [-9.097, 10.327, 10.836], [-5.471, 5.136, 10.809], [-9.091, 5.125, 10.829], [-1.812, 5.116, 10.834], [-16.373, 10.29, 10.855], [1.834, 5.149, 10.868], [-12.775, 12.856, 10.794], [-12.704, 7.732, 10.876], [-5.419, 7.698, 10.856], [-9.055, 7.716, 10.877], [-1.772, 7.684, 10.782], [1.804, 2.571, 10.836], [-1.793, 2.584, 10.89], [-14.694, 12.827, 12.831], [-11.344, 12.875, 12.719], [-7.161, 7.703, 12.581], [-10.86, 7.726, 12.545], [-3.344, 7.69, 12.6], [0.149, 2.609, 12.773], [-3.563, 2.574, 12.76], [-14.509, 10.225, 12.613], [-10.874, 10.363, 12.622], [-7.332, 5.094, 12.602], [-7.278, 10.278, 12.542], [-3.755, 5.14, 12.56], [-0.042, -0.026, 12.668], [0.0, 5.195, 12.705], [-12.545, 20.893, 16.398], [-12.812, 17.837, 14.564], [-16.706, 22.933, 14.588], [-16.666, 18.384, 14.808], [-22.917, 20.194, 16.293], [-19.374, 20.626, 16.303], [-25.09, 23.09, 14.85], [-21.503, 23.234, 14.908], [-27.594, 25.158, 16.096], [-23.77, 26.249, 16.175], [-27.129, 28.292, 14.674], [-14.806, 17.611, 18.482], [-11.381, 18.539, 18.406], [-18.008, 19.191, 18.623], [-15.166, 21.099, 17.742], [-21.352, 22.121, 18.587], [-17.946, 23.424, 18.516], [-24.314, 23.928, 18.314], [-21.326, 25.676, 18.734], [-26.907, 27.015, 18.44], [-27.407, 23.251, 18.872], [-30.445, 25.57, 17.757], [-12.597, 20.451, 21.535], [-12.927, 16.712, 21.535], [-15.571, 22.787, 21.535], [-15.901, 19.049, 21.535], [-18.545, 25.124, 21.535], [-18.875, 21.385, 21.535], [-21.518, 27.46, 21.535], [-21.849, 23.722, 21.535], [-24.492, 29.797, 21.535], [-24.823, 26.058, 21.535], [-27.797, 28.395, 21.535], [-11.385, 22.164, 24.555], [-11.716, 18.426, 24.555], [-14.359, 24.5, 24.555], [-14.69, 20.762, 24.555], [-20.968, 21.697, 24.555], [-17.664, 23.099, 24.555], [-23.942, 24.033, 24.555], [-20.637, 25.435, 24.555], [-26.916, 26.37, 24.555], [-23.611, 27.772, 24.555], [-26.585, 30.108, 24.555]]}, "notes_on_the_results": {"warnings": ["The first layer's atoms have moved sideways against one another by 0.9 Å in rms, so that layer has turned or rearranged under the rest of the film, and the results are for that structure. In PET-MAD this placing takes 1.49 J/m² to part, against a median of 1.43 for all 16.", "The ceramic's top, from which the height is taken, is at its highest O, and 0.24 Å above the bare face's. Of the atoms in its outer 1 Å, 4 of 7 O have risen by 0.21 to 0.33 Å and 1 of 7 Sr has risen by 0.11 Å. The rest have kept their heights within 0.1 Å.", "Relaxed from where they part, the two sides would give 1.64 J/m². The work to part is less, since a side lies lower when it's relaxed as it was first made.", "By PET-MAD's energies of known phases, these two would react, by 0.06 eV an atom. This is their contact before any new phase has grown."]}, "run_times": ["search of a film's placings with PET-MAD (114 atoms): 134 s on 16 vCPUs (AMD EPYC).", "r²SCAN+rVV10 relaxation of a slab, 5 runs (44 to 114 atoms): 76 to 1,715 s each on 16 vCPUs (AMD EPYC, Intel Xeon).", "r²SCAN+rVV10 levels of a slab (114 atoms): 268 s on 16 vCPUs (Intel Xeon)."]}